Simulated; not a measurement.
{"formula": "Ca2In9Sn", "space_group": "P4/mmm", "property": "relaxed structure and formation energy", "method": {"name": "r²SCAN", "program": "dft", "known_error": "On alloys and other crystals with few anions or none in our tests, it missed measured formation enthalpies by 0.05 eV per atom and volumes by 1.5% on average. Its competing phases and elements may have used any of our builds. Put on one zero, their energies agreed within 0.13 meV per atom in nine of ten, but about one magnetic run in fifty ended in another state."}, "notes": ["A learned potential took the relaxation's first steps, and DFT finished it. No distortion of lower symmetry was looked for, except any that an order of spins or orbitals brings, so the crystal may be unstable against one.", "The hull is built from a list of measured and predicted phases of these elements, in the same method. Most of those were relaxed by a learned potential and then loosely by DFT, which in a few left the potential's cell as it was.", "The states at the Fermi level are averaged over about 0.1 eV.", "A label such as In1 counts that element's sites, in the structure's order.", "The formation energy is relative to fcc Ca, tetragonal In and grey Sn.", "Our list of phases has no other structure of this formula, so none was compared.", "r²SCAN puts grey tin, the reference for Sn, about 0.1 eV per atom too far below white tin, the metal (against the real difference in Mehl et al., arXiv:2010.07168). So a metal's formation energy can be about 0.1 eV too high for each Sn atom, as our fit to measured intermetallics also finds, with a wide scatter. That changes its energy above the hull only where elemental Sn is a competing phase."], "values": {"formation_energy_eV_per_atom": -0.24, "energy_above_hull_meV_per_atom": 65, "cohesive_energy_eV_per_atom": 2.66, "band_gap_eV": 0.0, "states_at_fermi_level_per_eV_per_atom": 0.41, "unenhanced_sommerfeld_coefficient_mJ_per_K2_per_mol_of_atoms": 0.97, "density_g_per_cm3": 6.52, "volume_Å3_per_atom": 26.17, "magnetic_order": "none", "formation_energy_with_spin_orbit_eV_per_atom": -0.242, "band_gap_with_spin_orbit_eV": 0.0, "states_at_fermi_level_with_spin_orbit_per_eV_per_atom": 0.4, "dimensions_of_bonding": 3, "is_polar": false, "nearest_neighbours_Å": {"In–In": 3.29, "In–Sn": 3.32, "Ca–In": 3.33}, "neighbours": {"Ca": "12 In (8 at 3.33 and 4 at 3.35 Å) [cuboctahedron]", "In1": "8 In at 3.32 Å and 4 Sn at 3.33 Å [cuboctahedron]", "In2": "8 In (4 at 3.29 and 4 at 3.33 Å) and 4 Ca at 3.33 Å [cuboctahedron]", "In3": "8 In (4 at 3.29 and 4 at 3.39 Å) and 4 Ca at 3.33 Å [cuboctahedron]", "In4": "8 In (2 at 3.32, 4 at 3.33 and 2 at 3.39 Å), 2 Sn at 3.32 Å and 2 Ca at 3.35 Å [cuboctahedron]", "Sn": "12 In (8 at 3.32 and 4 at 3.33 Å) [cuboctahedron]"}, "lowest_mixture_of_other_formulas": [{"formula": "CaIn2", "space_group": "P6_3/mmc", "share_of_atoms": 0.5, "formation_energy_eV_per_atom": -0.594, "structure_is_from": "the Materials Project"}, {"formula": "In", "space_group": "Cmce", "share_of_atoms": 0.417, "formation_energy_eV_per_atom": -0.019, "lies_below_the_elements_reference": true, "structure_is_by_analogy": true}, {"formula": "Sn", "share_of_atoms": 0.083}], "energy_above_that_mixture_meV_per_atom": 65}, "structure": {"cell": {"a": 4.71, "c": 14.156}, "sites": [["Ca", "2g", 0, 0, 0.3336], ["In", "1c", 0.5, 0.5, 0], ["In", "2e", 0, 0.5, 0.5], ["In", "2h", 0.5, 0.5, 0.338], ["In", "4i", 0, 0.5, 0.1656], ["Sn", "1a", 0, 0, 0]], "relaxed_in": "r²SCAN", "before_relaxation": {"source": "a calculated one from the Alexandria database", "space_group": "P4/mmm", "cell": {"a": 4.753, "c": 14.156}, "sites": [["Ca", "2g", 0, 0, 0.3334], ["In", "1c", 0.5, 0.5, 0], ["In", "2e", 0, 0.5, 0.5], ["In", "2h", 0.5, 0.5, 0.3385], ["In", "4i", 0, 0.5, 0.166], ["Sn", "1a", 0, 0, 0]]}}, "notes_on_the_results": {"notes": ["The values with spin–orbit coupling rest on a further run, with no atom moved. All the others leave it out. The coupling's change in the states at the Fermi level is only rough, above all near a band's edge, since its tetrahedra aren't corrected for the bands' curvature.", "The relaxed crystal is itself among the listed phases, one from Alexandria.", "No moments survive from a start with parallel spins."]}, "run_times": {"relaxation_and_ground_state": ["The learned potential PET-MAD, first guess at the structure, which DFT may not use (12 atoms): 11 s on 4 vCPUs (AMD EPYC).", "r²SCAN single point, 3 runs (12 atoms): from 12 s (128 k-points, light settings) to 17 s (128 k-points, spin-polarised, light settings) on 4 vCPUs (AMD EPYC), summing to 45 s.", "r²SCAN relaxation, 2 runs (12 atoms): 15 s (128 k-points, 6 steps) and 17 s (288 k-points, 5 steps) on 16 vCPUs (AMD EPYC).", "r²SCAN single point with band energies (12 atoms, 144 k-points, bands at 102 k-points): 17 s on 16 vCPUs (AMD EPYC).", "r²SCAN single point with density of states (12 atoms, 72 k-points, 576-point k-mesh for the density of states): 13 s on 16 vCPUs (AMD EPYC).", "r²SCAN+SOC single point with density of states (12 atoms, 72 k-points, 576-point k-mesh for the density of states): 36 s on 16 vCPUs (AMD EPYC).", "Together these used 30 vCPU-minutes."]}}